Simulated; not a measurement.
{"material": "amorphous SiO₂/largely crystalline HfO₂ with an oxide layer of 75% Sn and 25% W", "family": "dipole layers between amorphous silica and largely crystalline hafnia", "design": {"dopant": "Sn", "codopant": "W", "share": 25}, "added_cations_1e14_per_cm2": {"Sn": 5.44, "W": 1.81}, "method": "Learned potentials made this structure. NEP89 quenched the two films, and PET-MAD relaxed them, and then, with every mass set to 25 u, melted the middle of the stack at 5000 K, held it at 3200 K for 4.5 ps, cooled it to 1400 K in 9 ps and then to 100 K, and relaxed it. r²SCAN at 500 eV (PAW, Γ point, dipole correction) then relaxed it for up to 12 steps, towards 0.12 eV/Å. Atoms tagged 0 stayed where the potentials put them, and those tagged 2 moved as one body. The undoped stacks' and crystalline oxides' values were calculated beforehand in the DFT code, with the same PAW files. A threshold shift is the vacuum step of a blank, which is the same stack with a layer of HfO₂, less this stack's.", "check_against_measurements": "This method missed its check: for six elements, differences between mean shifts were 0.32 V off, where 0.25 was allowed and predicting no change gives 0.44. That supports a large change's direction, and not its size. The other quantities are unchecked. No measured shift was compared for Sn. No measured shift was compared for W.", "limits": "There is no silicon channel, gate metal or fixed charge, and the layer was put at the interface by hand. The potentials have no explicit long-range electrostatics. PET-MAD's energies favour large dipoles more than r²SCAN's do, so it probably exaggerates differences between layers. The slab's free faces can set its gap. The melt's height is fixed by an assumed volume for each oxide, which the added thickness mostly repeats.", "note": "This is one small glass. Its step scatters from glass to glass by 0.6 to 1.2 V, depending on the layer, so only the mean of many is a prediction. A state's shares are as the DFT code divides it among the atoms, and another division would give other shares.", "zero_of_the_shifts": "The blank only adds HfO₂ to HfO₂, which should shift nothing, yet its vacuum step lies 0.26 ± 0.05 V from that of the stack with no layer, for an unknown cause. So the zero of these shifts is unsure by about that much, and those from the blank were mostly more negative than the measured ones. This layer's mean shift is negative from the blank and positive from the stack with no layer, so the calculation doesn't show which way it moves a threshold.", "threshold_shift_of_all_cells_V": {"mean": -0.111, "standard_error": 0.076, "cells": 116, "mean_from_the_stack_with_no_layer": 0.153}, "r2SCAN": {"vacuum_step_hafnia_less_silica_eV": -0.6, "slab_gap_eV": 2.818, "highest_filled_state_shares": {"O": 0.95, "Si": 0.0, "Hf": 0.05, "Sn": 0.0, "W": 0.0}, "lowest_empty_state_shares": {"O": 0.56, "Si": 0.03, "Hf": 0.05, "Sn": 0.31, "W": 0.05}, "threshold_shift_V": -0.95, "largest_force_left_eV_per_angstrom": 0.052, "dopants": {"Sn": {"effective_coordination_number": 4.73, "oxygen_bond_angstrom": 2.013, "share_of_its_oxygens_on_Si": 0.32, "share_of_its_oxygens_on_Hf": 0.6}, "W": {"effective_coordination_number": 4.89, "oxygen_bond_angstrom": 1.871, "share_of_its_oxygens_on_Si": 0.0, "share_of_its_oxygens_on_Hf": 0.82}}, "Si_O_Si_bridges": 42, "oxygens_on_one_Si": 12, "O_O_bonds": 0}, "structure_from_the_learned_potentials": {"cell_angstrom": [10.5, 10.5, 30.0], "elements": "O O Si O O O O O O O Si O O O Si Si O O Si Si O O Si Si O O Si O Si Si O Si Si Si Si Si O Si Si O Si O Si O O O O O Si O O O O O O Si O O O O O O O Si O O Si O O O O O Hf O O Hf O O O O O Hf Hf Hf O Hf O O O O Hf O O O Hf O O Hf Hf O O O O O O O Hf O O O Hf Hf Hf O O O O O O O O Hf O O O Hf Hf Hf O Hf O Hf O O Hf O O O O Hf Hf Hf O O O Sn Sn O O W Sn O O O O O O O O W O O Sn O Sn O O O O Sn", "tags": "01011101001011010000100101111100011100000000010100001111011111011111100021121221221111222221221111221121121221112112212122112112122221121122122111111111111111111111111111", "positions_angstrom": [[8.918, 8.432, 8.537], [3.252, 0.125, 12.382], [9.775, 1.052, 7.303], [8.046, 10.244, 10.329], [9.826, 8.187, 10.944], [5.61, 0.576, 11.186], [4.837, 8.443, 8.135], [8.374, 4.833, 15.047], [6.283, 1.078, 8.751], [0.777, 1.049, 6.716], [6.49, 7.973, 12.065], [5.702, 6.305, 5.707], [0.859, 0.159, 11.198], [4.809, 6.638, 10.12], [7.134, 6.383, 6.579], [1.652, 10.366, 12.586], [3.78, 4.45, 5.452], [2.109, 9.531, 5.591], [1.842, 8.138, 6.433], [5.511, 2.351, 8.105], [7.472, 8.71, 13.096], [2.535, 3.349, 7.406], [4.111, 5.93, 6.102], [7.771, 3.88, 10.457], [6.579, 3.515, 7.882], [10.441, 3.946, 13.534], [0.413, 1.382, 10.207], [4.115, 4.903, 11.979], [7.804, 9.581, 14.418], [8.552, 8.694, 10.089], [4.159, 5.885, 7.726], [8.142, 3.76, 7.605], [2.794, 3.078, 8.975], [9.431, 3.165, 12.496], [2.561, 4.532, 11.66], [9.891, 5.173, 14.47], [8.94, 2.442, 7.004], [2.239, 0.499, 6.289], [9.228, 8.556, 6.946], [8.087, 7.658, 6.177], [5.133, 6.892, 8.57], [8.111, 5.044, 6.58], [3.501, 2.99, 6.141], [4.367, 2.756, 9.174], [4.866, 2.257, 6.631], [10.21, 2.374, 11.304], [2.849, 6.98, 5.784], [6.352, 4.616, 10.502], [3.508, 9.333, 8.464], [3.264, 0.193, 7.57], [6.653, 6.576, 8.121], [2.259, 8.384, 8.002], [7.232, 7.897, 10.615], [2.288, 3.217, 12.582], [9.89, 6.599, 13.748], [4.382, 10.05, 11.383], [0.204, 7.961, 6.489], [2.459, 4.265, 10.041], [7.507, 2.296, 10.674], [6.149, 6.435, 12.423], [5.057, 8.743, 12.046], [1.426, 8.824, 13.014], [8.663, 4.085, 9.116], [6.895, 0.878, 10.245], [3.583, 9.719, 10.014], [8.657, 4.38, 11.713], [5.348, 5.612, 11.27], [1.766, 1.919, 9.495], [8.376, 2.444, 13.486], [9.102, 10.183, 6.694], [2.8, 1.732, 5.358], [9.939, 0.973, 8.923], [10.356, 8.026, 24.215], [8.67, 6.49, 17.765], [2.061, 6.805, 16.086], [6.856, 2.778, 24.217], [1.642, 5.103, 21.049], [1.609, 4.071, 24.589], [3.356, 1.303, 22.828], [9.026, 0.282, 16.969], [10.354, 9.278, 22.631], [3.356, 2.777, 24.215], [6.808, 9.213, 20.493], [10.283, 9.618, 20.38], [8.942, 8.764, 18.846], [0.008, 3.931, 20.432], [8.606, 1.632, 24.642], [3.356, 6.554, 22.83], [6.857, 6.553, 22.829], [8.604, 9.321, 24.589], [8.606, 5.441, 23.116], [0.1, 0.633, 19.051], [10.357, 6.555, 22.826], [1.605, 1.63, 24.64], [5.222, 1.373, 18.972], [10.363, 5.368, 19.017], [3.721, 5.061, 18.796], [0.226, 10.48, 15.834], [3.356, 8.027, 24.216], [5.105, 1.631, 24.641], [1.537, 9.276, 16.692], [4.46, 6.594, 17.042], [10.355, 1.304, 22.829], [10.395, 3.073, 18.368], [8.711, 2.803, 20.366], [5.106, 6.881, 24.641], [9.511, 4.676, 17.27], [6.855, 9.276, 22.633], [10.355, 4.028, 22.635], [5.767, 0.346, 17.138], [7.396, 3.104, 15.151], [8.707, 1.774, 18.566], [6.857, 8.026, 24.216], [1.653, 10.105, 21.002], [9.383, 9.88, 14.456], [5.102, 4.072, 24.59], [8.602, 4.073, 24.591], [5.065, 5.295, 20.993], [6.856, 1.304, 22.829], [3.301, 0.358, 18.96], [8.608, 6.88, 24.642], [5.106, 0.19, 23.116], [8.573, 10.323, 21.081], [3.135, 8.082, 18.725], [3.356, 4.027, 22.631], [3.363, 4.057, 20.524], [6.806, 3.941, 20.387], [1.604, 0.191, 23.114], [8.793, 5.292, 20.891], [5.106, 5.441, 23.117], [5.105, 9.321, 24.59], [8.604, 0.192, 23.116], [6.855, 4.026, 22.633], [5.125, 0.053, 20.78], [3.44, 9.37, 20.383], [1.604, 9.322, 24.587], [1.813, 2.742, 20.106], [6.713, 5.418, 19.071], [3.356, 9.276, 22.632], [10.356, 2.777, 24.217], [5.133, 6.626, 19.182], [1.605, 5.441, 23.117], [1.604, 6.881, 24.641], [2.748, 4.152, 15.486], [0.118, 7.613, 20.152], [4.11, 4.381, 16.876], [7.494, 9.444, 17.497], [7.284, 8.703, 15.693], [0.223, 5.072, 15.854], [3.039, 7.972, 16.816], [0.429, 7.321, 12.283], [5.75, 3.788, 15.912], [4.087, 1.635, 14.651], [4.964, 8.002, 20.696], [1.251, 0.796, 13.924], [1.32, 1.632, 16.366], [4.001, 8.952, 15.552], [6.786, 2.702, 18.728], [6.231, 8.342, 18.601], [9.093, 6.826, 19.545], [8.471, 2.908, 16.79], [7.842, 7.502, 20.698], [5.016, 0.132, 15.357], [1.613, 5.83, 11.922], [1.8, 1.685, 18.386], [3.741, 2.578, 17.898], [5.001, 2.77, 20.482], [7.182, 0.274, 19.092], [6.801, 0.432, 14.478], [2.343, 2.526, 14.471]]}, "structure_after_r2SCAN": {"cell_angstrom": [10.5, 10.5, 30.0], "elements": "O O Si O O O O O O O Si O O O Si Si O O Si Si O O Si Si O O Si O Si Si O Si Si Si Si Si O Si Si O Si O Si O O O O O Si O O O O O O Si O O O O O O O Si O O Si O O O O O Hf O O Hf O O O O O Hf Hf Hf O Hf O O O O Hf O O O Hf O O Hf Hf O O O O O O O Hf O O O Hf Hf Hf O O O O O O O O Hf O O O Hf Hf Hf O Hf O Hf O O Hf O O O O Hf Hf Hf O O O Sn Sn O O W Sn O O O O O O O O W O O Sn O Sn O O O O Sn", "tags": "01011101001011010000100101111100011100000000010100001111011111011111100021121221221111222221221111221121121221112112212122112112122221121122122111111111111111111111111111", "positions_angstrom": [[8.918, 8.432, 8.537], [3.28, 0.158, 12.333], [9.775, 1.052, 7.303], [8.054, 10.256, 10.319], [9.823, 8.199, 10.911], [5.623, 0.58, 11.172], [4.837, 8.443, 8.135], [8.447, 4.868, 14.92], [6.283, 1.078, 8.751], [0.777, 1.049, 6.716], [6.51, 7.968, 12.004], [5.702, 6.305, 5.707], [0.868, 0.144, 11.134], [4.798, 6.643, 10.116], [7.134, 6.383, 6.579], [1.686, 10.383, 12.508], [3.78, 4.45, 5.452], [2.109, 9.531, 5.591], [1.842, 8.138, 6.433], [5.511, 2.351, 8.105], [7.574, 8.7, 12.939], [2.535, 3.349, 7.406], [4.111, 5.93, 6.102], [7.765, 3.885, 10.45], [6.579, 3.515, 7.882], [10.514, 4.016, 13.414], [0.438, 1.384, 10.169], [4.12, 4.902, 11.96], [7.93, 9.598, 14.23], [8.542, 8.706, 10.076], [4.159, 5.885, 7.726], [8.142, 3.76, 7.605], [2.794, 3.078, 8.975], [9.504, 3.197, 12.423], [2.568, 4.549, 11.617], [9.95, 5.229, 14.347], [8.94, 2.442, 7.004], [2.239, 0.499, 6.289], [9.228, 8.556, 6.946], [8.087, 7.658, 6.177], [5.133, 6.892, 8.57], [8.111, 5.044, 6.58], [3.501, 2.99, 6.141], [4.367, 2.756, 9.174], [4.866, 2.257, 6.631], [10.262, 2.416, 11.224], [2.849, 6.98, 5.784], [6.342, 4.612, 10.486], [3.508, 9.333, 8.464], [3.264, 0.193, 7.57], [6.653, 6.576, 8.121], [2.259, 8.384, 8.002], [7.203, 7.901, 10.529], [2.302, 3.21, 12.491], [9.903, 6.665, 13.647], [4.406, 10.047, 11.364], [0.204, 7.961, 6.489], [2.451, 4.284, 10.0], [7.512, 2.303, 10.674], [6.168, 6.44, 12.387], [5.084, 8.752, 12.045], [1.512, 8.833, 12.931], [8.663, 4.085, 9.116], [6.906, 0.887, 10.24], [3.586, 9.696, 10.014], [8.67, 4.397, 11.681], [5.348, 5.614, 11.254], [1.797, 1.898, 9.465], [8.503, 2.43, 13.418], [9.102, 10.183, 6.694], [2.8, 1.732, 5.358], [9.939, 0.973, 8.923], [10.527, 8.108, 23.942], [8.81, 6.575, 17.55], [2.193, 6.84, 15.853], [7.027, 2.861, 23.944], [1.813, 5.184, 20.776], [1.78, 4.154, 24.316], [3.527, 1.385, 22.555], [9.132, 0.352, 16.732], [10.525, 9.36, 22.358], [3.527, 2.859, 23.942], [6.977, 9.276, 20.245], [10.462, 9.692, 20.138], [9.113, 8.847, 18.602], [0.19, 4.012, 20.188], [8.777, 1.715, 24.369], [3.527, 6.636, 22.557], [7.028, 6.635, 22.556], [8.775, 9.404, 24.316], [8.777, 5.523, 22.844], [0.276, 0.665, 18.76], [10.528, 6.638, 22.553], [1.776, 1.713, 24.367], [5.358, 1.437, 18.737], [10.551, 5.456, 18.77], [3.836, 5.164, 18.56], [0.336, 10.514, 15.651], [3.527, 8.11, 23.944], [5.277, 1.713, 24.368], [1.668, 9.316, 16.468], [4.607, 6.652, 16.789], [10.526, 1.387, 22.556], [10.562, 3.126, 18.162], [8.874, 2.896, 20.128], [5.278, 6.963, 24.368], [9.611, 4.728, 17.105], [7.026, 9.359, 22.36], [10.526, 4.11, 22.362], [5.902, 0.416, 16.889], [7.491, 3.126, 15.037], [8.847, 1.816, 18.386], [7.028, 8.108, 23.943], [1.824, 10.198, 20.736], [9.511, 9.881, 14.256], [5.273, 4.154, 24.317], [8.774, 4.155, 24.318], [5.228, 5.365, 20.72], [7.027, 1.386, 22.557], [3.446, 0.418, 18.697], [8.779, 6.963, 24.369], [5.277, 0.273, 22.844], [8.749, 10.436, 20.791], [3.275, 8.146, 18.476], [3.527, 4.11, 22.358], [3.524, 4.118, 20.27], [6.947, 4.011, 20.132], [1.776, 0.274, 22.841], [8.968, 5.382, 20.61], [5.277, 5.524, 22.844], [5.276, 9.404, 24.317], [8.776, 0.274, 22.843], [7.027, 4.108, 22.36], [5.281, 0.119, 20.506], [3.602, 9.428, 20.131], [1.775, 9.404, 24.314], [1.966, 2.796, 19.895], [6.837, 5.436, 18.768], [3.527, 9.358, 22.359], [10.527, 2.859, 23.944], [5.297, 6.689, 18.927], [1.776, 5.524, 22.844], [1.776, 6.963, 24.369], [2.853, 4.215, 15.292], [0.321, 7.697, 19.905], [4.215, 4.486, 16.663], [7.64, 9.503, 17.274], [7.417, 8.724, 15.504], [0.321, 5.145, 15.701], [3.161, 8.017, 16.578], [0.476, 7.364, 12.211], [5.844, 3.84, 15.739], [4.186, 1.678, 14.497], [5.13, 8.066, 20.447], [1.28, 0.837, 13.799], [1.447, 1.692, 16.155], [4.118, 8.981, 15.297], [6.933, 2.742, 18.52], [6.383, 8.399, 18.351], [9.297, 6.914, 19.301], [8.595, 2.953, 16.64], [8.013, 7.567, 20.436], [5.137, 0.155, 15.125], [1.65, 5.874, 11.848], [1.948, 1.754, 18.17], [3.857, 2.671, 17.692], [5.146, 2.835, 20.239], [7.311, 0.327, 18.841], [6.912, 0.432, 14.248], [2.428, 2.543, 14.378]]}, "run_times": ["melt and quench of 2 cells with the learned potential PET-MAD, 64 runs (170 atoms): 2,104 to 5,144 s each on 4 vCPUs (AMD EPYC, Intel Xeon).", "r²SCAN relaxation, 128 runs (170 atoms): 124 to 938 s each on 16 vCPUs (AMD EPYC, Intel Xeon).", "HSE06 single point, 3 runs (170 atoms): 432 to 1,078 s each on 16 vCPUs (AMD EPYC, Intel Xeon)."]}